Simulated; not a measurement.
{"formula": "SrYGa3", "space_group": "Cmcm", "property": "plasma frequency and Fermi velocity", "method": {"name": "r²SCAN", "program": "The DFT code and BoltzTraP2 26.3.1", "known_error": "In our tests on 28 metals, its plasma frequencies missed the measured ones by 13% in the median and were mostly too high, most of all in the magnets Fe and FeSn, at 1.7 and 2.6 times the measured."}, "notes": ["BoltzTraP2 interpolated the bands from 160 irreducible k-points. The sums over the Fermi surface are at 300 K, without spin–orbit coupling. The plasma frequency is Drude's, unscreened. All electrons are taken to have one mean free path λ, which isn't calculated. Correlations that make electrons heavier are left out."], "values": {"plasma_frequency_eV": 2.29, "rms_fermi_velocity_1e5_m_per_s": 3.16, "resistivity_times_mean_free_path_1e-16_ohm_m2": 32.8, "lowest_plasma_frequency_eV": 1.59, "highest_plasma_frequency_eV": 2.74, "resistivity_times_mean_free_path_along_best_axis_1e-16_ohm_m2": 24.4, "resistivity_times_mean_free_path_along_worst_axis_1e-16_ohm_m2": 62.6}, "structure": {"cell": {"a": 4.558, "b": 25.731, "c": 4.219}, "sites": [["Sr", "4c", 0, 0.0741, 0.25], ["Y", "4c", 0, 0.7971, 0.25], ["Ga", "4c", 0, 0.3775, 0.25], ["Ga", "4c", 0, 0.4753, 0.25], ["Ga", "4c", 0, 0.6789, 0.25]], "relaxed_in": "r²SCAN", "starting_structure": "a calculated one from the Alexandria database"}, "ground_state": {"method": "r²SCAN", "program": "dft", "energy_above_hull_meV_per_atom": 44, "magnetic_order": "none"}, "notes_on_the_results": {"notes": ["The plasma frequency is 2.74 eV along a, 2.37 along c and 1.59 along b, with a root mean square of 2.29. On their own k-mesh, these sums have 0.50 states per eV and atom at the Fermi level.", "The resistivity times λ is 24.4 × 10⁻¹⁶ Ω m² along a, 29.2 along c and 62.6 along b, with a harmonic mean of 32.8."]}, "run_times": {"this_property": ["r²SCAN single point with band energies, 3 runs (10 atoms, 196 k-points): from 9 s (bands at 68 k-points) to 29 s (bands at 320 k-points) on 16 vCPUs (AMD EPYC), summing to 52 s.", "BoltzTraP2, band interpolation and Boltzmann transport, 2 runs (10 atoms): 2 s (9 bands, 68 irreducible k-points) and 3 s (10 bands, 160 irreducible k-points) on 4 vCPUs (Intel Xeon).", "Together these used 14 vCPU-minutes."]}}